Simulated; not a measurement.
{"formula": "Cu2Ge(PO4)2(OH)2·4H2O", "space_group": "P2_1/c", "property": "electric field gradients and quadrupole couplings", "method": {"name": "r²SCAN+U (U = 3 eV on Cu)", "program": "dft", "known_error": "In our tests on 74 crystals, none a known magnet or with a U, 83 quadrupole couplings lay typically 10% from the measured ones, but small ones can be far off, and in four salts with nearly degenerate d orbitals Fe's Mössbauer splittings were mostly 1.6 to 3 times too large."}, "notes": ["The gradients are for atoms at rest. Vzz is the tensor's principal value of largest size. A coupling is the size of eQVzz/h, for the isotope's tabulated quadrupole moment Q (Stone, IAEA, INDC(NDS)-0833, 2021). A site's number counts its element's sites in the structure's order.", "The gradients are those of the magnetic state, whose order, uneven filling of the orbitals or slight distortion can give a site a gradient or an asymmetry that the structure's symmetry forbids. Where it makes a site's atoms differ, the largest is given. An NQR line leaves out the hyperfine field of that order, which would split it.", "Our tests had no ²H. Where water or a CH₃, NH₃ or NH₄ group turns, a measured coupling is an average, and can be far smaller.", "The remaining notes are on the crystal's structure and ground state.", "In our tests on ten oxides and oxychlorides of divalent Cu, the gap in r²SCAN with a U missed measured ones by 0.4 eV on average, and was from 1.0 too narrow to 0.4 too wide.", "r²SCAN+U can choose the wrong magnetic order, or give one to a crystal that really has none."], "caution": "Some of these results are doubtful; see the notes after them.", "structure": {"cell": {"a": 5.094, "b": 8.428, "c": 13.289, "beta": 111.03}, "sites": [["Cu", "4e", 0.0288, 0.0515, 0.2664], ["Ge", "2a", 0, 0, 0], ["H", "4e", 0.0068, 0.1288, 0.4417], ["H", "4e", 0.2605, 0.7363, 0.8854], ["H", "4e", 0.2979, 0.5814, 0.1287], ["H", "4e", 0.3527, 0.0406, 0.1685], ["H", "4e", 0.4472, 0.7017, 0.8189], ["P", "4e", 0.4003, 0.1743, 0.9018], ["O", "4e", 0.0991, 0.5497, 0.1105], ["O", "4e", 0.1505, 0.0654, 0.1426], ["O", "4e", 0.1995, 0.1687, 0.9659], ["O", "4e", 0.255, 0.6961, 0.8158], ["O", "4e", 0.2953, 0.6498, 0.5167], ["O", "4e", 0.3336, 0.0451, 0.8158], ["O", "4e", 0.382, 0.1584, 0.3549]], "relaxed_in": "r²SCAN+U (U = 3 eV on Cu)", "starting_structure": "a calculated one from the Materials Project"}, "values": {"sites": {"Cu": {"Vzz_1e21_V_per_m2": -19.4, "asymmetry": 0.06, "Vzz_axis": "at 87° to its shortest bond (to O)", "isotope": "63Cu", "quadrupole_coupling_size_MHz": 103, "highest_NQR_line_MHz": 51.7}, "Ge": {"Vzz_1e21_V_per_m2": -7.93, "asymmetry": 0.47, "isotope": "73Ge", "quadrupole_coupling_size_MHz": 37.6, "highest_NQR_line_MHz": 6.15}, "H1": {"Vzz_1e21_V_per_m2": 3.72, "asymmetry": 0.12, "isotope": "2H", "quadrupole_coupling_size_MHz": 0.257, "highest_NQR_line_MHz": 0.201}, "H2": {"Vzz_1e21_V_per_m2": 3.69, "asymmetry": 0.12, "isotope": "2H", "quadrupole_coupling_size_MHz": 0.255, "highest_NQR_line_MHz": 0.199}, "H3": {"Vzz_1e21_V_per_m2": 3.03, "asymmetry": 0.14, "isotope": "2H", "quadrupole_coupling_size_MHz": 0.209, "highest_NQR_line_MHz": 0.164}, "H4": {"Vzz_1e21_V_per_m2": 3.21, "asymmetry": 0.14, "isotope": "2H", "quadrupole_coupling_size_MHz": 0.222, "highest_NQR_line_MHz": 0.174}, "H5": {"Vzz_1e21_V_per_m2": 4.23, "asymmetry": 0.1, "isotope": "2H", "quadrupole_coupling_size_MHz": 0.293, "highest_NQR_line_MHz": 0.227}, "P": {"Vzz_1e21_V_per_m2": -1.81, "asymmetry": 0.76}, "O1": {"Vzz_1e21_V_per_m2": -12.3, "asymmetry": 0.69, "isotope": "17O", "quadrupole_coupling_size_MHz": 7.63, "highest_NQR_line_MHz": 2.13}, "O2": {"Vzz_1e21_V_per_m2": -12.6, "asymmetry": 0.41, "isotope": "17O", "quadrupole_coupling_size_MHz": 7.81, "highest_NQR_line_MHz": 2.27}, "O3": {"Vzz_1e21_V_per_m2": 10.9, "asymmetry": 0.5, "isotope": "17O", "quadrupole_coupling_size_MHz": 6.73, "highest_NQR_line_MHz": 1.93}, "O4": {"Vzz_1e21_V_per_m2": -14.6, "asymmetry": 0.81, "isotope": "17O", "quadrupole_coupling_size_MHz": 9.03, "highest_NQR_line_MHz": 2.47}, "O5": {"Vzz_1e21_V_per_m2": 11.2, "asymmetry": 0.48, "isotope": "17O", "quadrupole_coupling_size_MHz": 6.94, "highest_NQR_line_MHz": 2.0}, "O6": {"Vzz_1e21_V_per_m2": 8.84, "asymmetry": 0.64, "isotope": "17O", "quadrupole_coupling_size_MHz": 5.47, "highest_NQR_line_MHz": 1.54}, "O7": {"Vzz_1e21_V_per_m2": 8.87, "asymmetry": 0.71, "isotope": "17O", "quadrupole_coupling_size_MHz": 5.49, "highest_NQR_line_MHz": 1.52}}}, "ground_state": {"method": "r²SCAN+U", "program": "dft", "energy_above_hull_meV_per_atom": 0, "magnetic_order": "antiferromagnetic", "kind_of_order_is_decided_in_this_method": false}, "notes_on_the_results": {"notes": ["Among the atoms of Cu, Vzz lies along 2 different directions.", "By Löwdin's projections, Cu's d orbitals hold 9.22 electrons, and dxy + dx²−y² − (dxz + dyz)/2 − dz² is −0.72, with z along the axis of Vzz. These counts move charge from anions to cations, so they compare only between sites with like neighbours, and to about 0.03 electron. A positive imbalance makes Vzz more positive, but uneven p orbitals, which aren't counted, often outweigh it.", "Where the asymmetry is near 1, Vzz's sign and axis say little.", "The remaining notes are on the crystal's structure and ground state.", "The magnetic order is undecided, since the lowest states are too close to rank with confidence.", "The gap depends on the order: in r²SCAN+U and on the same k-points, another state, with a net moment of 1.0 μB per formula unit, has a gap that is 0.10 eV narrower.", "The electrons with a U may settle in several states, and this is the lowest that a search found in this cell."]}, "run_times": {"this_property": ["r²SCAN+U single point with electric field gradients (58 atoms, 72 k-points, spin-polarised): 2.1 min on 16 vCPUs (AMD EPYC).", "r²SCAN+U single point (58 atoms, 72 k-points, spin-polarised): 2.5 min on 16 vCPUs (AMD EPYC).", "Together these used 74 vCPU-minutes."]}}